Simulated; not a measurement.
{"formula": "AgVO3", "space_group": "Cm", "property": "point defect", "of": {"defect": "Sr on Ag's site", "site": ["Ag", "2a", 0.2973, 0, 0.9079]}, "method": {"name": "HSE06 supercell at one k-point, with the atoms held where r²SCAN left them after a search in PBEsol, and corrected for its size", "program": "VASP 6.6.1, with our DFT code for the band gap and the permittivities, and pydefect 0.10.1 for the correction", "known_error": "Twenty donors' levels were 0.13 eV from measured ones on average, but the eight deeper than 0.1 eV were 0.3 off and the worst 1.2."}, "notes": ["Only the nearest neighbours are listed, so longer bonds may be left out.", "In such a compound of V, HSE06's gap may be too wide as well as too narrow, and the levels' depths err with it.", "The remaining notes are on the crystal's structure and ground state.", "r²SCAN puts Cu's and Ag's filled d levels too high, so such a compound's gap is typically 0.8 to 1.5 eV too narrow, and can close."], "caution": "Some of these results are doubtful; see the notes after them.", "structure": {"cell": {"a": 18.106, "b": 3.553, "c": 8.012, "beta": 104.64}, "sites": [["Ag", "2a", 0, 0, 0], ["Ag", "2a", 0.0988, 0, 0.7311], ["Ag", "2a", 0.2973, 0, 0.9079], ["Ag", "2a", 0.5508, 0, 0.3697], ["V", "2a", 0.2294, 0, 0.4303], ["V", "2a", 0.4205, 0, 0.6383], ["V", "2a", 0.6772, 0, 0.0944], ["V", "2a", 0.8719, 0, 0.3021], ["O", "2a", 0.1428, 0, 0.4645], ["O", "2a", 0.2005, 0, 0.1529], ["O", "2a", 0.2894, 0, 0.6247], ["O", "2a", 0.3601, 0, 0.3651], ["O", "2a", 0.4279, 0, 0.8517], ["O", "2a", 0.5129, 0, 0.6302], ["O", "2a", 0.5852, 0, 0.104], ["O", "2a", 0.6712, 0, 0.8814], ["O", "2a", 0.7389, 0, 0.3607], ["O", "2a", 0.8126, 0, 0.1024], ["O", "2a", 0.8989, 0, 0.575], ["O", "2a", 0.9587, 0, 0.27]], "relaxed_in": "r²SCAN", "starting_structure": "a calculated one from the Materials Project"}, "values": {"host_band_gap_eV": 2.85, "stable_charges": [1, 0], "further_charges_may_be_stable": true, "transition_levels": [{"charges": "+1/0", "above_valence_band_eV": 2.04, "below_conduction_band_eV": 0.81}]}, "ground_state": {"method": "r²SCAN", "program": "our DFT code", "energy_above_hull_meV_per_atom": 0, "magnetic_order": "none"}, "notes_on_the_results": {"notes": ["Charges from +1 to −1 were calculated, in a supercell of 80 atoms whose images lie 10.5 Å apart. There, at one mean-value k-point, away from Γ, VASP relaxed twelve defect structures with PBEsol, and then, with r²SCAN, the best at each charge that the defect held. A relaxation stops, often at its first step in the second functional, once it is predicted to gain under 4 meV more in the first or 8 meV in the second, and that gain is counted. One that runs out of steps may have up to 50 meV left. The size correction (after Kumagai and Oba) uses a static permittivity of 11 to 22 by axis. Of three sites it is on the one that is lowest at a charge of +1, by 0.32 and 0.47 eV in PBEsol. Its other charges were started only there, and on another site its levels may differ. Of the four sites that Ag has, only three were calculated.", "VASP then ran HSE06 on two of the defect's structures and on the perfect cell, with the atoms held. Those are the states that were stable in r²SCAN or might become so, and the hybrid hasn't tested any other charge. The valence-band top is the perfect cell's highest level, moved by r²SCAN's step from its k-point to the true top, and the gap of 2.9 eV is HSE06's by our DFT code.", "As the Fermi level rises through the gap, the defect's charge goes from +1 to 0. (+1/0) lies 2.04 eV above the valence-band top and 0.81 eV below the conduction-band bottom. No negative state was found to be stable in the gap (but no starting structure put a second electron into the first one's distortion).", "Counting from the valence-band top, the study from r²SCAN's energies, in the same gap, has (+1/0) at 2.45 eV. That study's energy at a charge of 0 isn't plain r²SCAN's, whose self-interaction tends to spread a carrier. The trapped electron's energy is taken from its orbital, as calculated in the same structure without that carrier.", "At a charge of +1, it has 7 O at 2.36 to 2.78 Å, where Ag had 5 O at 2.24 to 2.94 Å. At a charge of 0, with one unpaired electron and 65% of the atoms' spin on one V, it has 7 O at 2.37 to 2.75 Å, where Ag had 5 O at 2.24 to 2.94 Å.", "At a charge of 0, HSE06 leaves a force of 1.5 eV/Å, net of any in the perfect cell, on an atom, so that state might gain up to some tenths of an eV by relaxing. With self-interaction taken out, the study in r²SCAN traps an electron 0.40 eV from the conduction-band bottom, at a charge of 0. Methods can differ by half an eV or more on such a carrier, even on one structure.", "At a charge of −1 the extra electrons spread widely from each of the search's usual starting structures that settled in PBEsol, whose conduction band lies too low. A DX centre isn't ruled out."]}, "run_times": {"this_property": ["Our DFT code, r²SCAN single point (20 atoms, 60 k-points): 25 s on 4 vCPUs (AMD EPYC).", "Our DFT code, HSE06 single point with band energies (20 atoms, 60 k-points, bands at 4 k-points): 3.6 min on 16 vCPUs (AMD EPYC).", "Our DFT code, r²SCAN single point with band energies (20 atoms, 96 k-points, bands at 4 k-points): 27 s on 4 vCPUs (AMD EPYC).", "Our DFT code, r²SCAN DFPT Γ-point phonons, permittivity and Born charges with their ground state (20 atoms, 80 k-points, further k-points of its own for the field's response): 7 s on one H100 GPU.", "pydefect, finite-size charge corrections, 19 runs: 2 to 5 s each on 4 vCPUs, summing to 42 s.", "Its runs, timed or not, include those on the perfect crystal, and the semilocal search for the defect's structures."]}}